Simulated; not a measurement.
{"formula": "YBi2O4Se", "space_group": "P4/mmm", "property": "relaxed structure and formation energy", "method": {"name": "r²SCAN", "program": "dft", "known_error": "On oxides and halides in our tests, it missed measured formation enthalpies by 0.07 eV per atom and volumes by 1% on average. Its competing phases and elements may have used any of our builds. Put on one zero, their energies agreed within 0.13 meV per atom in nine of ten, but about one magnetic run in fifty ended in another state."}, "notes": ["A learned potential took the relaxation's first steps, and DFT finished it. No distortion of lower symmetry was looked for, except any that an order of spins or orbitals brings, so the crystal may be unstable against one.", "The values with spin–orbit coupling rest on a further run, with no atom moved and the spins started along c. All the others leave it out. In our tests on four compounds of Pb, formation energies lay 0.12 eV per atom below measured enthalpies on average without the coupling, and 0.03 below with it.", "The hull is built from a list of measured and predicted phases of these elements, in the same method. Most of those were relaxed by a learned potential and then loosely by DFT, which in a few left the potential's cell as it was.", "In our tests the cohesive energies of 22 transition metals missed by 0.4 eV per atom on average, and a compound carries its elements' errors in proportion.", "Without spin–orbit coupling, which lowers free atoms of Tl, Pb, Bi and Po, the cohesive energy is too high.", "The states at the Fermi level are averaged over about 0.1 eV.", "Our list of phases has no other structure of this formula, so none was compared.", "Without a U, r²SCAN can turn an insulating oxide or halide with moments into a metal.", "r²SCAN can give a metal moments that are too large, or that the real one lacks, and can choose the wrong order."], "caution": "Some of these results are doubtful; see the notes after them.", "structure": {"cell": {"a": 3.843, "c": 9.245}, "sites": [["Y", "1a", 0, 0, 0], ["Bi", "2h", 0.5, 0.5, 0.2715], ["O", "4i", 0, 0.5, 0.1493], ["Se", "1b", 0, 0, 0.5]], "relaxed_in": "r²SCAN", "before_relaxation": {"source": "a calculated one from the Alexandria database", "space_group": "P4/mmm", "cell": {"a": 3.876, "c": 9.256}, "sites": [["Y", "1a", 0, 0, 0], ["Bi", "2h", 0.5, 0.5, 0.2749], ["O", "4i", 0, 0.5, 0.15], ["Se", "1b", 0, 0, 0.5]]}}, "values": {"formation_energy_eV_per_atom": -1.912, "energy_above_hull_meV_per_atom": 45, "cohesive_energy_eV_per_atom": 4.73, "band_gap_eV": 0.0, "states_at_fermi_level_per_eV_per_atom": 0.2, "unenhanced_sommerfeld_coefficient_mJ_per_K2_per_mol_of_atoms": 0.47, "density_g_per_cm3": 7.9, "volume_Å3_per_atom": 17.07, "magnetic_order": "antiferromagnetic", "kind_of_order_is_decided_in_this_method": false, "net_moment_μB_per_formula_unit": 0.0, "formation_energy_with_spin_orbit_eV_per_atom": -1.805, "band_gap_with_spin_orbit_eV": 0.0, "states_at_fermi_level_with_spin_orbit_per_eV_per_atom": 0.23, "dimensions_of_bonding": 3, "is_polar": false, "nearest_neighbours_Å": {"Bi–O": 2.23, "Y–O": 2.37, "Bi–Se": 3.44}, "neighbours": {"Y": "8 O at 2.37 Å [YO₈ cube]", "Bi": "4 O at 2.23 Å and 4 Se at 3.44 Å", "O": "2 Bi at 2.23 Å and 2 Y at 2.37 Å", "Se": "8 Bi at 3.44 Å"}, "shortest_distances_of_other_pairs_Å": {"Y–Bi": 3.7, "Y–Y": 3.84, "Bi–Bi": 3.84}, "lowest_mixture_of_other_formulas": [{"formula": "Bi2O2Se", "space_group": "I4/mmm", "share_of_atoms": 0.521, "formation_energy_eV_per_atom": -1.048, "structure_is_from": "the Materials Project"}, {"formula": "Y2O3", "space_group": "Ia-3", "share_of_atoms": 0.215, "formation_energy_eV_per_atom": -3.871, "structure_is_from": "the Materials Project"}, {"formula": "Y3Bi5O12", "space_group": "I-43m", "share_of_atoms": 0.167, "formation_energy_eV_per_atom": -2.28, "structure_is_by_analogy": true}, {"formula": "Y2(SeO3)3", "space_group": "P-1", "share_of_atoms": 0.097, "formation_energy_eV_per_atom": -2.039, "structure_is_by_analogy": true}], "energy_above_that_mixture_meV_per_atom": 45}, "notes_on_the_results": {"notes": ["Through its 8 O, Y shares edges with 4 Y and 8 Bi. Through its 4 O and 4 Se, Bi shares faces with 5 Bi, edges with 4 Y and 4 Bi, and corners with 8 Bi.", "The formation energy is relative to hcp Y (ferromagnetic in r²SCAN, unlike the real metal; the moments lower that metal by about 40 meV per Y atom), rhombohedral Bi, O₂ molecules and trigonal Se.", "The magnetic order is undecided, since the lowest states are too close to rank with confidence.", "Its electrons could fill whole bands, but these overlap the next by at least 1.04 eV."]}, "run_times": {"relaxation_and_ground_state": ["The learned potential PET-MAD, first guess at the structure, which DFT may not use (8 atoms): 10 s on 4 vCPUs (AMD EPYC).", "r²SCAN single point, 9 runs: from 5 s (8 atoms, 128 k-points, light settings) to 25 s (16 atoms, 64 k-points, spin-polarised, light settings) on 4 vCPUs (AMD EPYC), summing to 2.3 min.", "r²SCAN single point, 2 runs (32 atoms, spin-polarised, light settings): 14 s (64 k-points) and 14 s (32 k-points) on 16 vCPUs (AMD EPYC).", "r²SCAN relaxation, 3 runs (spin-polarised): from 15 s (8 atoms, 294 k-points, 6 steps) to 22 s (16 atoms, 324 k-points, 5 steps) on 16 vCPUs (AMD EPYC), summing to 56 s.", "r²SCAN single point with band energies (16 atoms, 324 k-points, bands at 111 k-points, spin-polarised): 27 s on 16 vCPUs (AMD EPYC).", "r²SCAN single point with density of states (16 atoms, 98 k-points, 784-point k-mesh for the density of states, spin-polarised): 23 s on 16 vCPUs (AMD EPYC).", "r²SCAN+SOC single point with density of states (16 atoms, 98 k-points, 784-point k-mesh for the density of states): 32 s on 16 vCPUs (AMD EPYC).", "Together these used 54 vCPU-minutes."]}}